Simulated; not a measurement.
{"formula": "Rb2Te3", "space_group": "Immm", "property": "refractive index and optical absorption", "method": {"name": "r²SCAN+rVV10 by independent particles, moved to HSE06's gap, without excitons, local fields, phonons or spin–orbit coupling", "program": "dft", "known_error": "In our tests on 54 crystals with direct gaps over 1.2 eV, it missed the refractive index measured below the gap by 3% on average, while Abbe numbers were about a quarter too high, and absorption near the edge was often only half the measured."}, "notes": ["If p, d or f levels of Te form a band edge, spin–orbit coupling mixes them, which can brighten a weak or forbidden transition, though not one that parity forbids, and can shrink the spread between polarisations.", "The onsets share the error of HSE06's gap. In our tests on 150 semiconductors to which it gave 1 to 4 eV, HSE06 missed the measured gap by 0.3 eV on average, and was up to about 1 eV too narrow in ionic ones.", "Coordinates of k are in the reciprocal axes of the conventional cell.", "The remaining notes are on the crystal's structure and ground state.", "Without spin–orbit coupling, a narrow gap in r²SCAN+rVV10 of a compound of Sb, Te, Hg or Tl can be too wide as well as too narrow."], "caution": "Some of these results are doubtful; see the notes after them.", "values": {"refractive_index_at_long_wavelengths": 3.1, "electronic_permittivity": 9.62, "refractive_index_at_589_nm": 5.4, "refractive_index_at_589_nm_by_polarisation": {"along a": 7.71, "along b": 4.9, "along c": 2.11}, "birefringence_at_long_wavelengths": 1.634, "birefringence_at_589_nm": 5.604, "abbe_number": null, "onset_of_direct_absorption_at_1_per_μm_eV": 1.88, "onset_above_band_gap_eV": 0.63, "onset_of_direct_absorption_at_10_per_μm_eV": 2.09, "direct_absorption_at_589_nm_per_μm": 12, "efficiency_of_an_ideal_solar_cell_0.5_μm_thick_by_direct_absorption_percent": 15.3}, "structure": {"cell": {"a": 4.364, "b": 8.534, "c": 10.484}, "sites": [["Rb", "4i", 0, 0, 0.2905], ["Te", "2b", 0, 0.5, 0.5], ["Te", "4g", 0, 0.2523, 0]], "relaxed_in": "r²SCAN+rVV10", "starting_structure": "a calculated one from the Alexandria database"}, "ground_state": {"method": "r²SCAN+rVV10", "program": "dft", "energy_above_hull_meV_per_atom": 0, "magnetic_order": "none"}, "notes_on_the_results": {"notes": ["Every transition is moved up by 0.40 eV, which makes the least direct gap 1.30 eV, as in HSE06. The band gap in HSE06 is 1.25 eV, and without phonons nothing is absorbed between the two.", "The transition across r²SCAN+rVV10's least direct gap, at a point near k = (0, 0.53, 0), is forbidden or nearly so: its Kane energy 2|p|²/m is under 0.01 eV. The first transition at that point whose mean Kane energy is 1 eV or more lies 0.62 eV higher.", "Direct absorption that is under 1 per μm, but can still matter in a thick piece, begins at the least direct gap of 1.30 eV.", "Some polarisation reaches 1 per μm at 1.87 eV, and at 3.12 eV all of them do, a spread of 1.26 eV. By axis, it is first reached at 2.04 eV along a, 1.87 eV along b and 3.12 eV along c.", "Up to 8 eV, the mean ε₂, smoothed by 0.1 eV, has peaks of 24 at 2.3 eV and 4.8 at 6.5 eV.", "Light of 589 nm lies above the direct gap, so the index there is the real part of a complex one, which we haven't tested and which can change fast with the wavelength. The mean index doesn't rise from 656 nm to 486, where it is 4.48 and 3.73, so it has no Abbe number.", "Sunlight (AM1.5G) offers 37.5 mA/cm² above the band gap of 1.25 eV, of which a film 500 nm thick on a mirror, with no reflection at its front, absorbs 17.8 by direct transitions. With only the radiative loss of a perfect absorber with that gap, a film's efficiency would be 15.3%.", "Spin–orbit coupling, which is left out, narrows the least direct gap by 0.10 eV, and may move the onsets by as much."]}, "run_times": {"this_property": ["HSE06 single point with band energies, 2 runs (5 atoms, 108 k-points): 15 s (bands at 1 k-point) and 28 s (bands at 7 k-points) on 16 vCPUs (Intel Xeon).", "r²SCAN+rVV10 single point with independent-particle optics (5 atoms, 160 k-points, 80-point k-mesh for the optics, 67 bands, k·p interpolation between the k-points): 53 s on 4 vCPUs (Intel Xeon).", "r²SCAN+rVV10 single point with independent-particle optics (5 atoms, 160 k-points, 1 k-point for the optics, 10 empty bands): 24 s on 4 vCPUs (Intel Xeon).", "Together these used 17 vCPU-minutes."]}}